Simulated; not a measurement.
{"material": "α-FeSi₂ on GaN(0001)", "family": "contacts to nitride semiconductors", "design": {"semiconductor": "GaN", "face": "(0001)", "contact": "alpha-FeSi2"}, "name": "α-FeSi₂ on GaN(0001)", "semiconductor": "GaN", "semiconductor_face": "(0001)", "contact": "alpha-FeSi2", "contact_structure": "tetragonal", "contact_space_group": "P4/mmm", "spin": "none, so any magnetic order is left out", "terminating_element": null, "segregated_element": null, "method": "Periodic cells of alternating semiconductor and contact, each with two interfaces and its own orientation of the contact, which takes the strain. The learned potential PET-MAD chose each cell's endings and arrangement. Our DFT code then relaxed all but the semiconductor's middle in r²SCAN (PAW, 480 eV). A barrier joins r²SCAN's Fermi level to the bulk's HSE06 band edges through the electrostatic potential in that middle, with spin–orbit coupling in the valence edge. It is the named face's, and the interface energy is the mean of that face's and the opposite one's. The interface energy is against the bulk semiconductor and the strained contact, whose strain energy is the learned potential's, at the chemical potentials given, which are in the middle of any range that is left free, and against the pure element for any added atoms. That with no reservoir has each cell at the potentials that favour it least, of those that the two crystals allow. A relaxation has settled once its forces are under 0.12 eV/Å and the next step promises under 0.03 eV, or once they are under 0.35 eV/Å and two steps have gained under 0.03 eV.", "check_against_measurements": {"summary": "This method failed its comparison with measurements on such contacts. Against published electron barriers of 13 contacts on GaN and AlN, it was 1.16 eV off (root mean square), though studies of n-type and p-type layers differ by more than that among themselves. Within one study, the difference between two contacts was 1.00 eV off, which is worse than the 0.42 eV of predicting none. AlGaN₂, BN, most compounds and interface energies are unchecked. That comparison came before the search was made to favour stoichiometric faces, and a rerun of most of its cases was still worse than predicting none. The calculated gaps of GaN and AlN are 3.15 and 5.61 eV, against a measured 3.43 (Liu et al., MRS Proceedings) and 6.02 (Physical Review B 82, 075208, 2010). So these values are this method's, and aren't known to be a real contact's.", "properties": {}}, "notes": ["on this polar face the barrier is rough, as the potential's slope in the semiconductor's middle is followed in a straight line to the face", "every interface is clean and at 0 K; the search lets the outer 3 to 4 Å of each crystal mix, which for a reactive metal can take up most or all of the contact, as that may be only 11 Å thick", "the search is short and can miss the lowest arrangement, and the barriers have no image lowering or band bending", "the k-mesh is shifted to leave out the zone's centre, so states at a band's very edge aren't sampled; a negative barrier means that the Fermi level lies in the band, and its size is rough", "VASP supplied the band edges' small steps from the k-mesh to the true extrema, and the spin–orbit shift", "in choosing the cells, any more or less N than a stoichiometric face has was priced at whichever end of the semiconductor's range of chemical potentials favours it least", "the search could add or remove outer atoms, so the element that meets the contact needn't be the one that usually ends this face"], "electron_barrier_eV": 0.75, "hole_barrier_eV": 2.4, "hse06_band_gap_eV": 3.15, "interface_energy_J_per_m2": 1.12, "interface_energy_with_no_reservoir_J_per_m2": 1.22, "values_are": "means over the cells", "cells_without_a_result": 0, "barrier_standard_error_eV": 0.19, "barrier_standard_error_is": "from the 0.27 eV by which such a contact's cells usually scatter", "chemical_potentials_against_the_elements_eV": {"Ga": -0.65, "N": -0.65, "Fe": -0.32, "Si": -0.16}, "cells": [{"contact_face": "(001)", "contact_strains_percent": [2.9, -1.0], "area_angstrom2": 44.0, "formula": "Fe19Ga45N45Si35", "electron_barrier_eV": 0.8, "hole_barrier_eV": 2.35, "interface_energy_J_per_m2": 1.05, "rough_electron_barrier_at_the_opposite_face_eV": -0.67, "k_mesh": [6, 4, 1], "largest_force_eV_per_angstrom": 0.075, "relaxation_settled": true, "thickest_mixed_layer_angstrom": 0.0, "contact_atoms": 54, "contact_atoms_over_3.6_angstrom_from_the_semiconductors": 36, "structure_from_the_learned_potential": {"lattice_angstrom": [[0.0, 5.523, 0.0], [-7.971, -2.761, 0.0], [-0.807, -1.253, 38.663]], "species": ["Si", "Si", "Si", "Si", "Si", "Si", "Fe", "Fe", "Fe", "Fe", "Fe", "Fe", "Si", "Si", "Si", "Si", "Si", "N", "N", "N", "N", "N", "Ga", "Ga", "Ga", "Ga", "Ga", "N", "N", "N", "N", "N", "Ga", "Ga", "Ga", "Ga", "Ga", "N", "N", "N", "N", "N", "Ga", "Ga", "Ga", "Ga", "Ga", "N", "N", "N", "N", "N", "Ga", "Ga", "Ga", "Ga", "Ga", "N", "N", "N", "N", "N", "Ga", "Ga", "Ga", "Ga", "Ga", "N", "N", "N", "N", "N", "Ga", "Ga", "Ga", "Ga", "Ga", "N", "N", "N", "N", "N", "Ga", "Ga", "Ga", "Ga", "Ga", "N", "N", "N", "N", "N", "Ga", "Ga", "Ga", "Ga", "Ga", "N", "N", "N", "N", "N", "Ga", "Ga", "Ga", "Ga", "Ga", "Fe", "Si", "Si", "Si", "Si", "Si", "Si", "Fe", "Fe", "Fe", "Fe", "Fe", "Fe", "Si", "Si", "Si", "Si", "Si", "Si", "Si", "Si", "Si", "Si", "Si", "Si", "Fe", "Fe", "Fe", "Fe", "Fe", "Fe", "Si", "Si", "Si", "Si", "Si", "Si"], "cartesian_positions_angstrom": [[-1.584, 2.789, -15.255], [-6.889, 0.026, -15.202], [-4.254, 2.785, -15.204], [-6.88, 2.779, -15.17], [-4.264, 0.018, -15.171], [-1.586, 0.018, -15.135], [-2.928, 1.451, -13.916], [-0.243, 1.452, -13.917], [-0.242, 4.113, -13.895], [-2.93, 4.112, -13.898], [-5.568, 1.4, -13.794], [-5.575, -1.362, -13.792], [-1.588, 2.757, -12.563], [-4.372, 2.79, -12.493], [-6.774, 0.029, -12.494], [-7.363, 2.803, -12.483], [-3.784, 0.038, -12.484], [-1.589, 2.748, -10.758], [-3.304, 0.016, -10.743], [-7.844, 2.778, -10.742], [-6.464, 0.006, -10.715], [-4.685, 2.767, -10.714], [-1.589, 4.622, -10.177], [-4.844, -0.939, -10.014], [-6.305, 1.822, -10.013], [-0.027, 1.832, -10.006], [-3.151, 1.83, -10.006], [-1.591, 4.615, -8.209], [-4.796, -0.924, -8.102], [-6.356, 1.838, -8.101], [-0.007, 1.842, -8.098], [-3.175, 1.841, -8.098], [-3.176, -0.007, -7.463], [-0.006, 5.516, -7.463], [-1.591, 2.786, -7.454], [-4.773, 2.76, -7.426], [-6.38, -0.002, -7.426], [-6.376, -0.001, -5.507], [-3.183, -0.003, -5.53], [-4.78, 2.761, -5.507], [-0.002, -0.003, -5.53], [-1.593, 2.77, -5.526], [-0.002, 1.84, -4.858], [-4.777, -0.918, -4.853], [-6.379, 1.843, -4.854], [-1.592, 4.604, -4.853], [-3.182, 1.84, -4.858], [0.0, 1.841, -2.917], [-4.783, -0.92, -2.917], [-6.377, 1.841, -2.917], [-1.594, 4.602, -2.917], [-3.188, 1.841, -2.917], [-6.377, 0.0, -2.277], [-3.188, 0.0, -2.277], [-4.783, 2.761, -2.277], [0.0, 0.0, -2.277], [-1.594, 2.761, -2.277], [-6.377, 0.0, -0.32], [-3.188, 0.0, -0.32], [-4.783, 2.761, -0.32], [0.0, 0.0, -0.32], [-1.594, 2.761, -0.32], [0.0, 1.841, 0.32], [-4.783, -0.92, 0.32], [-6.377, 1.841, 0.32], [-1.594, 4.602, 0.32], [-3.188, 1.841, 0.32], [0.0, 1.841, 2.277], [-4.783, -0.92, 2.277], [-6.377, 1.841, 2.277], [-1.594, 4.602, 2.277], [-3.188, 1.841, 2.277], [-6.377, 0.0, 2.917], [-3.188, 0.0, 2.917], [-4.783, 2.761, 2.917], [0.0, 0.0, 2.917], [-1.594, 2.761, 2.917], [-6.378, 0.003, 4.884], [-3.19, -0.003, 4.876], [-4.786, 2.761, 4.88], [0.0, -0.001, 4.879], [-1.595, 2.759, 4.877], [-0.001, 1.84, 5.501], [-4.783, -0.921, 5.501], [-6.378, 1.845, 5.51], [-1.595, 4.6, 5.498], [-3.19, 1.839, 5.498], [-1.6, 4.6, 7.459], [-3.187, 1.838, 7.458], [-4.785, -0.924, 7.471], [-0.002, 1.837, 7.472], [-6.379, 1.85, 7.492], [-6.379, -0.001, 8.059], [-3.188, 0.002, 8.083], [-1.599, 2.764, 8.083], [-0.023, -0.001, 8.095], [-4.764, 2.76, 8.094], [-3.19, -0.013, 10.033], [-1.601, 2.749, 10.033], [-6.38, -0.011, 10.044], [-4.741, 2.752, 10.075], [-0.051, -0.008, 10.078], [-6.381, 1.907, 10.62], [-0.049, 1.826, 10.68], [-4.74, -0.938, 10.682], [-3.139, 1.787, 10.75], [-1.653, 4.549, 10.751], [-6.38, 0.131, 12.162], [-2.322, 4.315, 13.19], [-2.456, 1.556, 13.19], [-5.039, -1.207, 13.326], [-7.714, -1.208, 13.331], [-5.081, 1.511, 13.344], [-7.674, 1.51, 13.349], [-3.719, 2.93, 14.64], [-1.062, 0.17, 14.642], [-3.681, 0.161, 14.74], [-1.1, 2.922, 14.742], [-6.377, 0.148, 14.779], [-6.376, 2.922, 14.806], [-2.39, 4.306, 16.052], [-2.39, 1.543, 16.052], [-7.722, 1.541, 16.065], [-5.028, 1.539, 16.064], [-5.029, -1.215, 16.073], [-7.72, -1.216, 16.074], [-5.041, 1.534, 18.392], [-7.712, 1.535, 18.392], [-2.392, 4.296, 18.392], [-5.043, -1.229, 18.395], [-7.715, -1.23, 18.397], [-2.393, 1.532, 18.392], [-6.377, 2.914, 19.756], [-1.062, 0.149, 19.771], [-3.72, 0.15, 19.762], [-6.377, 0.154, 19.763], [-1.063, 2.918, 19.759], [-3.721, 2.918, 19.768], [-5.057, 1.536, 21.128], [-7.701, 1.534, 21.144], [-2.392, 4.294, 21.162], [-5.054, -1.226, 21.144], [-7.697, -1.224, 21.128], [-2.392, 1.537, 21.109]]}, "structure_relaxed_in_r2scan": {"lattice_angstrom": [[0.0, 5.523, 0.0], [-7.971, -2.761, 0.0], [-0.801, -1.243, 38.72]], "species": ["Si", "Si", "Si", "Si", "Si", "Si", "Fe", "Fe", "Fe", "Fe", "Fe", "Fe", "Si", "Si", "Si", "Si", "Si", "N", "N", "N", "N", "N", "Ga", "Ga", "Ga", "Ga", "Ga", "N", "N", "N", "N", "N", "Ga", "Ga", "Ga", "Ga", "Ga", "N", "N", "N", "N", "N", "Ga", "Ga", "Ga", "Ga", "Ga", "N", "N", "N", "N", "N", "Ga", "Ga", "Ga", "Ga", "Ga", "N", "N", "N", "N", "N", "Ga", "Ga", "Ga", "Ga", "Ga", "N", "N", "N", "N", "N", "Ga", "Ga", "Ga", "Ga", "Ga", "N", "N", "N", "N", "N", "Ga", "Ga", "Ga", "Ga", "Ga", "N", "N", "N", "N", "N", "Ga", "Ga", "Ga", "Ga", "Ga", "N", "N", "N", "N", "N", "Ga", "Ga", "Ga", "Ga", "Ga", "Fe", "Si", "Si", "Si", "Si", "Si", "Si", "Fe", "Fe", "Fe", "Fe", "Fe", "Fe", "Si", "Si", "Si", "Si", "Si", "Si", "Si", "Si", "Si", "Si", "Si", "Si", "Fe", "Fe", "Fe", "Fe", "Fe", "Fe", "Si", "Si", "Si", "Si", "Si", "Si"], "cartesian_positions_angstrom": [[-1.591, 2.794, -15.253], [-6.891, 0.031, -15.214], [-4.262, 2.792, -15.214], [-6.897, 2.783, -15.194], [-4.256, 0.023, -15.194], [-1.591, 0.022, -15.162], [-2.94, 1.459, -13.91], [-0.24, 1.458, -13.913], [-0.24, 4.115, -13.89], [-2.943, 4.116, -13.893], [-5.574, 1.407, -13.754], [-5.578, -1.354, -13.755], [-1.591, 2.752, -12.561], [-4.353, 2.793, -12.492], [-6.801, 0.031, -12.492], [-7.3, 2.808, -12.504], [-3.854, 0.046, -12.505], [-1.591, 2.742, -10.715], [-3.318, 0.015, -10.728], [-7.836, 2.777, -10.728], [-6.47, 0.003, -10.677], [-4.683, 2.764, -10.677], [-1.592, 4.626, -10.22], [-4.848, -0.942, -10.019], [-6.306, 1.819, -10.019], [-0.029, 1.824, -10.006], [-3.153, 1.823, -10.006], [-1.592, 4.618, -8.204], [-4.799, -0.926, -8.086], [-6.357, 1.836, -8.086], [-0.008, 1.839, -8.078], [-3.177, 1.838, -8.078], [-3.176, -0.01, -7.473], [-0.009, 5.512, -7.472], [-1.592, 2.788, -7.468], [-4.774, 2.758, -7.433], [-6.382, -0.004, -7.433], [-6.377, -0.001, -5.498], [-3.183, -0.005, -5.522], [-4.78, 2.76, -5.498], [-0.003, -0.005, -5.522], [-1.593, 2.771, -5.52], [-0.004, 1.839, -4.866], [-4.778, -0.92, -4.859], [-6.38, 1.842, -4.859], [-1.593, 4.603, -4.859], [-3.183, 1.838, -4.866], [0.0, 1.841, -2.917], [-4.783, -0.92, -2.917], [-6.377, 1.841, -2.917], [-1.594, 4.602, -2.917], [-3.188, 1.841, -2.917], [-6.377, 0.0, -2.277], [-3.188, 0.0, -2.277], [-4.783, 2.761, -2.277], [0.0, 0.0, -2.277], [-1.594, 2.761, -2.277], [-6.377, 0.0, -0.32], [-3.188, 0.0, -0.32], [-4.783, 2.761, -0.32], [0.0, 0.0, -0.32], [-1.594, 2.761, -0.32], [0.0, 1.841, 0.32], [-4.783, -0.92, 0.32], [-6.377, 1.841, 0.32], [-1.594, 4.602, 0.32], [-3.188, 1.841, 0.32], [0.0, 1.841, 2.277], [-4.783, -0.92, 2.277], [-6.377, 1.841, 2.277], [-1.594, 4.602, 2.277], [-3.188, 1.841, 2.277], [-6.377, 0.0, 2.917], [-3.188, 0.0, 2.917], [-4.783, 2.761, 2.917], [0.0, 0.0, 2.917], [-1.594, 2.761, 2.917], [-6.377, 0.002, 4.866], [-3.19, -0.004, 4.86], [-4.785, 2.759, 4.862], [0.002, -0.002, 4.862], [-1.593, 2.757, 4.86], [0.0, 1.837, 5.508], [-4.784, -0.924, 5.508], [-6.377, 1.843, 5.519], [-1.594, 4.599, 5.503], [-3.189, 1.838, 5.503], [-1.599, 4.596, 7.441], [-3.186, 1.834, 7.441], [-4.787, -0.928, 7.455], [0.002, 1.833, 7.454], [-6.378, 1.844, 7.477], [-6.378, -0.006, 8.085], [-3.188, -0.003, 8.094], [-1.596, 2.758, 8.094], [-0.024, -0.007, 8.11], [-4.76, 2.754, 8.111], [-3.192, -0.024, 10.018], [-1.592, 2.737, 10.018], [-6.378, -0.018, 10.035], [-4.73, 2.739, 10.069], [-0.054, -0.022, 10.069], [-6.378, 1.903, 10.644], [-0.042, 1.814, 10.697], [-4.743, -0.946, 10.697], [-3.118, 1.769, 10.792], [-1.666, 4.53, 10.792], [-6.378, 0.13, 12.143], [-2.336, 4.32, 13.212], [-2.448, 1.564, 13.211], [-5.036, -1.208, 13.333], [-7.719, -1.208, 13.332], [-5.086, 1.526, 13.348], [-7.67, 1.525, 13.349], [-3.74, 2.937, 14.625], [-1.045, 0.175, 14.62], [-3.681, 0.166, 14.732], [-1.102, 2.926, 14.734], [-6.377, 0.158, 14.78], [-6.378, 2.926, 14.792], [-2.391, 4.308, 16.067], [-2.392, 1.546, 16.066], [-7.723, 1.549, 16.082], [-5.033, 1.548, 16.082], [-5.032, -1.218, 16.086], [-7.723, -1.219, 16.085], [-5.042, 1.546, 18.417], [-7.711, 1.546, 18.417], [-2.392, 4.306, 18.413], [-5.044, -1.218, 18.419], [-7.714, -1.218, 18.419], [-2.391, 1.544, 18.411], [-6.378, 2.925, 19.791], [-1.062, 0.161, 19.803], [-3.719, 0.163, 19.787], [-6.377, 0.165, 19.798], [-1.065, 2.927, 19.785], [-3.722, 2.928, 19.8], [-5.055, 1.545, 21.168], [-7.704, 1.542, 21.179], [-2.392, 4.304, 21.198], [-5.051, -1.216, 21.179], [-7.7, -1.216, 21.167], [-2.392, 1.546, 21.152]]}}, {"contact_face": "(001)", "contact_strains_percent": [4.0, 2.9], "area_angstrom2": 61.6, "formula": "Fe26Ga63N63Si47", "electron_barrier_eV": 0.7, "hole_barrier_eV": 2.45, "interface_energy_J_per_m2": 1.19, "rough_electron_barrier_at_the_opposite_face_eV": -0.81, "k_mesh": [6, 2, 1], "largest_force_eV_per_angstrom": 0.067, "relaxation_settled": true, "thickest_mixed_layer_angstrom": 0.0, "contact_atoms": 73, "contact_atoms_over_3.6_angstrom_from_the_semiconductors": 48, "structure_from_the_learned_potential": {"lattice_angstrom": [[0.0, 5.523, 0.0], [-11.159, -2.761, 0.0], [1.573, -1.278, 38.591]], "species": ["Si", "Si", "Si", "Si", "Si", "Si", "Si", "Si", "Fe", "Fe", "Fe", "Fe", "Fe", "Fe", "Fe", "Fe", "Si", "Si", "Si", "Si", "Si", "Si", "Si", "N", "N", "N", "N", "N", "N", "N", "Ga", "Ga", "Ga", "Ga", "Ga", "Ga", "Ga", "N", "N", "N", "N", "N", "N", "N", "Ga", "Ga", "Ga", "Ga", "Ga", "Ga", "Ga", "N", "N", "N", "N", "N", "N", "N", "Ga", "Ga", "Ga", "Ga", "Ga", "Ga", "Ga", "N", "N", "N", "N", "N", "N", "N", "Ga", "Ga", "Ga", "Ga", "Ga", "Ga", "Ga", "N", "N", "N", "N", "N", "N", "N", "Ga", "Ga", "Ga", "Ga", "Ga", "Ga", "Ga", "N", "N", "N", "N", "N", "N", "N", "Ga", "Ga", "Ga", "Ga", "Ga", "Ga", "Ga", "N", "N", "N", "N", "N", "N", "N", "Ga", "Ga", "Ga", "Ga", "Ga", "Ga", "Ga", "N", "N", "N", "N", "N", "N", "N", "Ga", "Ga", "Ga", "Ga", "Ga", "Ga", "Ga", "N", "N", "N", "N", "N", "N", "N", "Ga", "Ga", "Ga", "Ga", "Ga", "Ga", "Ga", "Fe", "Fe", "Si", "Si", "Si", "Si", "Si", "Si", "Si", "Si", "Fe", "Fe", "Fe", "Fe", "Fe", "Fe", "Fe", "Fe", "Si", "Si", "Si", "Si", "Si", "Si", "Si", "Si", "Si", "Si", "Si", "Si", "Si", "Si", "Si", "Si", "Fe", "Fe", "Fe", "Fe", "Fe", "Fe", "Fe", "Fe", "Si", "Si", "Si", "Si", "Si", "Si", "Si", "Si"], "cartesian_positions_angstrom": [[-7.756, 2.779, -15.242], [-4.976, 2.781, -15.241], [-10.56, 2.778, -15.214], [-2.174, 2.78, -15.212], [-10.588, 0.013, -15.183], [-2.146, 0.013, -15.182], [-7.787, 0.012, -15.142], [-4.949, 0.012, -15.141], [-9.187, 1.444, -13.93], [-3.546, 1.446, -13.929], [-3.544, 4.108, -13.914], [-9.191, -1.416, -13.917], [-6.366, 1.451, -13.876], [-6.369, -1.426, -13.865], [-0.783, 4.154, -13.843], [-0.792, 1.394, -13.843], [-7.838, 2.769, -12.581], [-4.901, 2.768, -12.581], [-10.73, 2.784, -12.536], [-2.008, 2.784, -12.537], [-10.082, 0.029, -12.506], [-2.661, 0.031, -12.503], [-6.364, 0.02, -12.309], [-4.81, 2.763, -10.773], [-7.933, 2.762, -10.773], [-1.698, 2.768, -10.75], [-11.045, 2.767, -10.75], [-9.685, 0.011, -10.745], [-3.057, 0.012, -10.743], [-6.371, 0.016, -10.605], [-4.692, -0.934, -10.068], [-8.052, -0.934, -10.07], [-0.083, 1.822, -10.043], [-1.501, 4.583, -10.042], [-3.229, 1.832, -10.028], [-9.514, 1.831, -10.028], [-6.371, 1.893, -9.996], [-4.757, -0.92, -8.145], [-7.989, -0.92, -8.146], [-0.021, 1.837, -8.125], [-1.566, 4.598, -8.124], [-3.201, 1.84, -8.114], [-9.546, 1.839, -8.114], [-6.374, 1.858, -8.094], [-6.374, -0.004, -7.473], [-3.171, -0.002, -7.449], [-9.576, -0.002, -7.449], [-1.601, 2.761, -7.439], [-11.146, 2.761, -7.439], [-4.777, 2.771, -7.429], [-7.97, 2.771, -7.43], [-9.566, -0.001, -5.523], [-6.375, -0.003, -5.538], [-7.97, 2.765, -5.511], [-3.184, -0.001, -5.523], [-4.78, 2.764, -5.511], [0.004, 0.0, -5.517], [-1.595, 2.762, -5.517], [0.001, 1.842, -4.852], [-7.968, -0.916, -4.854], [-9.564, 1.84, -4.852], [-4.782, -0.916, -4.854], [-6.375, 1.838, -4.856], [-1.592, 4.603, -4.852], [-3.186, 1.84, -4.852], [0.0, 1.841, -2.917], [-7.971, -0.92, -2.917], [-9.565, 1.841, -2.917], [-4.783, -0.92, -2.917], [-6.377, 1.841, -2.917], [-1.594, 4.602, -2.917], [-3.188, 1.841, -2.917], [-9.565, 0.0, -2.277], [-6.377, 0.0, -2.277], [-7.971, 2.761, -2.277], [-3.188, 0.0, -2.277], [-4.783, 2.761, -2.277], [0.0, 0.0, -2.277], [-1.594, 2.761, -2.277], [-9.565, 0.0, -0.32], [-6.377, 0.0, -0.32], [-7.971, 2.761, -0.32], [-3.188, 0.0, -0.32], [-4.783, 2.761, -0.32], [0.0, 0.0, -0.32], [-1.594, 2.761, -0.32], [0.0, 1.841, 0.32], [-7.971, -0.92, 0.32], [-9.565, 1.841, 0.32], [-4.783, -0.92, 0.32], [-6.377, 1.841, 0.32], [-1.594, 4.602, 0.32], [-3.188, 1.841, 0.32], [0.0, 1.841, 2.277], [-7.971, -0.92, 2.277], [-9.565, 1.841, 2.277], [-4.783, -0.92, 2.277], [-6.377, 1.841, 2.277], [-1.594, 4.602, 2.277], [-3.188, 1.841, 2.277], [-9.565, 0.0, 2.917], [-6.377, 0.0, 2.917], [-7.971, 2.761, 2.917], [-3.188, 0.0, 2.917], [-4.783, 2.761, 2.917], [0.0, 0.0, 2.917], [-1.594, 2.761, 2.917], [-9.569, 0.002, 4.884], [-6.383, -0.003, 4.876], [-7.977, 2.762, 4.882], [-3.184, -0.004, 4.876], [-4.784, 2.757, 4.873], [0.002, 0.002, 4.884], [-1.591, 2.762, 4.882], [0.001, 1.841, 5.51], [-7.977, -0.918, 5.505], [-9.568, 1.841, 5.509], [-4.784, -0.922, 5.484], [-6.38, 1.839, 5.491], [-1.59, 4.604, 5.505], [-3.187, 1.839, 5.49], [-4.785, -0.928, 7.441], [-3.19, 1.834, 7.456], [-6.38, 1.834, 7.457], [-1.586, 4.607, 7.483], [-7.984, -0.916, 7.483], [-9.566, 1.844, 7.489], [-0.004, 1.844, 7.49], [-7.962, 2.762, 8.068], [-1.608, 2.762, 8.068], [-4.785, 2.762, 8.056], [-3.202, -0.01, 8.069], [-6.367, -0.01, 8.069], [-11.152, -2.753, 8.111], [-9.578, 0.009, 8.113], [-4.787, 2.736, 10.004], [-3.218, -0.033, 10.029], [-6.353, -0.034, 10.029], [-7.958, 2.75, 10.057], [-1.615, 2.75, 10.057], [-11.137, -2.745, 10.099], [-9.595, 0.017, 10.102], [-3.264, 1.775, 10.634], [-6.309, 1.773, 10.638], [-7.974, -0.868, 10.652], [-1.598, 4.654, 10.654], [-4.785, -0.996, 10.772], [-9.557, 1.844, 10.757], [-0.017, 1.842, 10.759], [-7.735, 2.867, 12.198], [-1.844, 2.866, 12.198], [-3.488, 4.165, 13.192], [-6.096, -1.359, 13.194], [-6.281, 1.522, 13.33], [-3.296, 1.519, 13.334], [-0.563, 1.497, 13.38], [-9.012, 1.495, 13.385], [-0.66, 4.31, 13.394], [-8.926, -1.219, 13.398], [-4.79, 0.133, 14.604], [-4.79, 2.888, 14.727], [-10.334, 0.123, 14.768], [-10.406, 2.883, 14.769], [-1.992, 2.89, 14.79], [-7.593, 2.888, 14.791], [-2.009, 0.132, 14.816], [-7.57, 0.132, 14.817], [-3.41, 4.273, 16.031], [-6.168, -1.252, 16.031], [-3.414, 1.509, 16.044], [-6.163, 1.508, 16.044], [-0.626, 1.525, 16.076], [-8.953, 1.524, 16.077], [-8.965, -1.27, 16.077], [-0.614, 4.25, 16.076], [-8.978, -1.262, 18.384], [-0.61, 1.5, 18.383], [-3.409, 1.497, 18.37], [-6.175, 1.496, 18.369], [-8.977, 1.5, 18.384], [-0.607, 4.26, 18.384], [-3.409, 4.263, 18.363], [-6.175, -1.26, 18.363], [-10.372, 0.12, 19.722], [-2.006, 2.883, 19.723], [-4.792, 2.884, 19.717], [-7.579, 2.883, 19.723], [-10.374, 2.881, 19.722], [-2.008, 0.117, 19.72], [-4.792, 0.115, 19.726], [-7.577, 0.117, 19.719], [-8.98, -1.259, 21.075], [-0.602, 1.503, 21.06], [-3.399, 1.504, 21.049], [-6.185, 1.503, 21.048], [-8.982, 1.503, 21.059], [-0.604, 4.263, 21.075], [-3.398, 4.26, 21.094], [-6.185, -1.262, 21.094]]}, "structure_relaxed_in_r2scan": {"lattice_angstrom": [[0.0, 5.523, 0.0], [-11.159, -2.761, 0.0], [1.584, -1.27, 38.657]], "species": ["Si", "Si", "Si", "Si", "Si", "Si", "Si", "Si", "Fe", "Fe", "Fe", "Fe", "Fe", "Fe", "Fe", "Fe", "Si", "Si", "Si", "Si", "Si", "Si", "Si", "N", "N", "N", "N", "N", "N", "N", "Ga", "Ga", "Ga", "Ga", "Ga", "Ga", "Ga", "N", "N", "N", "N", "N", "N", "N", "Ga", "Ga", "Ga", "Ga", "Ga", "Ga", "Ga", "N", "N", "N", "N", "N", "N", "N", "Ga", "Ga", "Ga", "Ga", "Ga", "Ga", "Ga", "N", "N", "N", "N", "N", "N", "N", "Ga", "Ga", "Ga", "Ga", "Ga", "Ga", "Ga", "N", "N", "N", "N", "N", "N", "N", "Ga", "Ga", "Ga", "Ga", "Ga", "Ga", "Ga", "N", "N", "N", "N", "N", "N", "N", "Ga", "Ga", "Ga", "Ga", "Ga", "Ga", "Ga", "N", "N", "N", "N", "N", "N", "N", "Ga", "Ga", "Ga", "Ga", "Ga", "Ga", "Ga", "N", "N", "N", "N", "N", "N", "N", "Ga", "Ga", "Ga", "Ga", "Ga", "Ga", "Ga", "N", "N", "N", "N", "N", "N", "N", "Ga", "Ga", "Ga", "Ga", "Ga", "Ga", "Ga", "Fe", "Fe", "Si", "Si", "Si", "Si", "Si", "Si", "Si", "Si", "Fe", "Fe", "Fe", "Fe", "Fe", "Fe", "Fe", "Fe", "Si", "Si", "Si", "Si", "Si", "Si", "Si", "Si", "Si", "Si", "Si", "Si", "Si", "Si", "Si", "Si", "Fe", "Fe", "Fe", "Fe", "Fe", "Fe", "Fe", "Fe", "Si", "Si", "Si", "Si", "Si", "Si", "Si", "Si"], "cartesian_positions_angstrom": [[-7.763, 2.786, -15.238], [-4.985, 2.786, -15.238], [-10.576, 2.787, -15.23], [-2.172, 2.786, -15.23], [-10.59, 0.022, -15.214], [-2.157, 0.022, -15.213], [-7.795, 0.02, -15.167], [-4.953, 0.019, -15.167], [-9.22, 1.452, -13.927], [-3.528, 1.451, -13.929], [-3.528, 4.118, -13.921], [-9.219, -1.404, -13.922], [-6.374, 1.459, -13.867], [-6.374, -1.418, -13.861], [-0.795, 4.167, -13.79], [-0.793, 1.406, -13.79], [-7.86, 2.77, -12.595], [-4.888, 2.769, -12.595], [-10.702, 2.788, -12.534], [-2.047, 2.789, -12.535], [-10.187, 0.033, -12.539], [-2.562, 0.033, -12.539], [-6.375, 0.025, -12.329], [-4.808, 2.758, -10.742], [-7.941, 2.758, -10.742], [-1.71, 2.763, -10.713], [-11.039, 2.763, -10.712], [-9.708, 0.007, -10.734], [-3.041, 0.007, -10.733], [-6.375, 0.012, -10.594], [-4.685, -0.936, -10.096], [-8.064, -0.936, -10.096], [-0.092, 1.816, -10.048], [-1.498, 4.578, -10.048], [-3.235, 1.818, -10.035], [-9.514, 1.817, -10.035], [-6.374, 1.889, -10.014], [-4.757, -0.918, -8.144], [-7.993, -0.918, -8.144], [-0.025, 1.833, -8.107], [-1.565, 4.594, -8.107], [-3.204, 1.834, -8.098], [-9.545, 1.834, -8.098], [-6.375, 1.857, -8.089], [-6.375, -0.004, -7.492], [-3.173, -0.006, -7.458], [-9.578, -0.006, -7.458], [-1.605, 2.756, -7.447], [-11.145, 2.756, -7.447], [-4.78, 2.771, -7.445], [-7.97, 2.771, -7.445], [-9.568, -0.002, -5.516], [-6.376, -0.003, -5.536], [-7.971, 2.765, -5.508], [-3.185, -0.002, -5.516], [-4.782, 2.765, -5.508], [0.004, -0.001, -5.508], [-1.597, 2.76, -5.508], [-0.0, 1.84, -4.859], [-7.969, -0.917, -4.863], [-9.563, 1.839, -4.86], [-4.784, -0.917, -4.863], [-6.376, 1.838, -4.866], [-1.593, 4.601, -4.859], [-3.189, 1.839, -4.86], [0.0, 1.841, -2.917], [-7.971, -0.92, -2.917], [-9.565, 1.841, -2.917], [-4.783, -0.92, -2.917], [-6.377, 1.841, -2.917], [-1.594, 4.602, -2.917], [-3.188, 1.841, -2.917], [-9.565, 0.0, -2.277], [-6.377, 0.0, -2.277], [-7.971, 2.761, -2.277], [-3.188, 0.0, -2.277], [-4.783, 2.761, -2.277], [0.0, 0.0, -2.277], [-1.594, 2.761, -2.277], [-9.565, 0.0, -0.32], [-6.377, 0.0, -0.32], [-7.971, 2.761, -0.32], [-3.188, 0.0, -0.32], [-4.783, 2.761, -0.32], [0.0, 0.0, -0.32], [-1.594, 2.761, -0.32], [0.0, 1.841, 0.32], [-7.971, -0.92, 0.32], [-9.565, 1.841, 0.32], [-4.783, -0.92, 0.32], [-6.377, 1.841, 0.32], [-1.594, 4.602, 0.32], [-3.188, 1.841, 0.32], [0.0, 1.841, 2.277], [-7.971, -0.92, 2.277], [-9.565, 1.841, 2.277], [-4.783, -0.92, 2.277], [-6.377, 1.841, 2.277], [-1.594, 4.602, 2.277], [-3.188, 1.841, 2.277], [-9.565, 0.0, 2.917], [-6.377, 0.0, 2.917], [-7.971, 2.761, 2.917], [-3.188, 0.0, 2.917], [-4.783, 2.761, 2.917], [0.0, 0.0, 2.917], [-1.594, 2.761, 2.917], [-9.57, -0.0, 4.868], [-6.383, -0.006, 4.86], [-7.976, 2.76, 4.864], [-3.184, -0.006, 4.86], [-4.784, 2.753, 4.857], [0.002, -0.0, 4.868], [-1.592, 2.76, 4.864], [-0.002, 1.838, 5.52], [-7.978, -0.923, 5.516], [-9.567, 1.838, 5.52], [-4.784, -0.926, 5.491], [-6.382, 1.835, 5.5], [-1.59, 4.6, 5.516], [-3.186, 1.835, 5.5], [-4.785, -0.933, 7.426], [-3.187, 1.828, 7.44], [-6.384, 1.828, 7.44], [-1.585, 4.598, 7.468], [-7.985, -0.925, 7.468], [-9.562, 1.839, 7.474], [-0.008, 1.839, 7.473], [-7.962, 2.755, 8.102], [-1.609, 2.755, 8.102], [-4.785, 2.752, 8.067], [-3.202, -0.017, 8.086], [-6.368, -0.017, 8.086], [-11.149, -2.76, 8.128], [-9.581, 0.001, 8.128], [-4.787, 2.715, 9.988], [-3.218, -0.05, 10.019], [-6.355, -0.05, 10.019], [-7.953, 2.736, 10.052], [-1.62, 2.736, 10.052], [-11.132, -2.761, 10.087], [-9.601, -0.0, 10.087], [-3.268, 1.756, 10.657], [-6.305, 1.756, 10.657], [-7.977, -0.878, 10.677], [-1.596, 4.644, 10.677], [-4.786, -1.028, 10.832], [-9.549, 1.825, 10.794], [-0.024, 1.825, 10.796], [-7.715, 2.871, 12.179], [-1.861, 2.872, 12.179], [-3.481, 4.178, 13.208], [-6.095, -1.344, 13.208], [-6.248, 1.554, 13.35], [-3.328, 1.553, 13.35], [-0.558, 1.482, 13.37], [-9.02, 1.481, 13.37], [-0.655, 4.318, 13.393], [-8.923, -1.205, 13.392], [-4.788, 0.154, 14.541], [-4.789, 2.911, 14.744], [-10.323, 0.121, 14.744], [-10.414, 2.882, 14.741], [-1.977, 2.897, 14.78], [-7.602, 2.897, 14.779], [-2.017, 0.138, 14.788], [-7.561, 0.137, 14.786], [-3.405, 4.291, 16.049], [-6.172, -1.231, 16.048], [-3.414, 1.513, 16.053], [-6.164, 1.512, 16.053], [-0.616, 1.519, 16.078], [-8.961, 1.519, 16.078], [-8.973, -1.26, 16.08], [-0.605, 4.263, 16.08], [-8.973, -1.247, 18.411], [-0.609, 1.512, 18.41], [-3.403, 1.512, 18.402], [-6.176, 1.512, 18.402], [-8.97, 1.512, 18.41], [-0.606, 4.276, 18.411], [-3.4, 4.277, 18.399], [-6.178, -1.245, 18.399], [-10.369, 0.133, 19.754], [-2.0, 2.895, 19.766], [-4.789, 2.897, 19.747], [-7.579, 2.896, 19.765], [-10.37, 2.894, 19.754], [-2.007, 0.132, 19.759], [-4.789, 0.13, 19.766], [-7.572, 0.132, 19.76], [-8.982, -1.247, 21.105], [-0.594, 1.513, 21.096], [-3.398, 1.516, 21.094], [-6.182, 1.517, 21.094], [-8.985, 1.513, 21.096], [-0.597, 4.276, 21.106], [-3.398, 4.273, 21.131], [-6.182, -1.25, 21.132]]}}], "notes_on_the_results": {"notes": ["the search could add or remove atoms at the chemical potentials given, as if from a reservoir, and the interface energy includes what that gained; had the two crystals been their only source, with pure elements left over, the same cells would give 1.22 J/m², or less if those elements reacted in turn"]}, "run_times": ["structure search with the learned potential PET-MAD, 4 runs (83 to 199 atoms): 445 to 859 s each on 16 vCPUs (AMD EPYC, Intel Xeon).", "r²SCAN relaxation in our DFT code, 2 runs (144 to 199 atoms): 208 to 465 s each on 16 vCPUs (AMD EPYC).", "r²SCAN single point in our DFT code (144 atoms): 807 s on 16 vCPUs (AMD EPYC).", "r²SCAN single point in our DFT code (199 atoms): 285 s on 16 vCPUs (Intel Xeon)."]}